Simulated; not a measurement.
{"formula": "Tl3Fe2I8", "space_group": "P1", "property": "magnetic ordering temperature, exchange couplings and magnons", "method": {"name": "r²SCAN+U+rVV10 (U = 2.5 eV on Fe) fit to collinear orders' energies, with a classical Monte Carlo", "program": "The DFT code and UppASD 6.0.2", "known_error": "On oxides and fluorides with a U it was mostly too low, and came within a quarter of the measured ordering temperature for 7 of 9 in our first test but only 1 of 11 in a second, where it gave 0.1 to 2 times the measured one, and it was far too high for a ferromagnetic iodide."}, "notes": ["These values belong to the calculated collinear order, which may well not be the real one, and another order would have others.", "The couplings are from the energies of collinear orders, with the relaxed crystal held. 22 runs were made, in cells of up to 52 atoms. The k-meshes have 6 to 12 points.", "The Curie–Weiss temperature is much rougher than an ordering temperature, and can have the wrong sign where couplings compete.", "A coupling's neighbours are the number of such pairs that an atom of its first site has, on average.", "With a U the couplings and magnons may still be too strong. Classical spins order too low, which can hide that in the temperature.", "An element's sites are numbered as they come in the structure.", "The values leave out spin–orbit coupling.", "The remaining notes are on the crystal's structure and ground state.", "In our tests on five chlorides and bromides, the gap in r²SCAN with a U was up to 1.5 eV too narrow.", "r²SCAN+U+rVV10 can choose the wrong magnetic order, or give one to a crystal that really has none.", "With a U, an order of the d orbitals can distort a crystal far more than it really does."], "caution": "Some of these results are doubtful; see the notes after them.", "values": {"neel_temperature_K": null, "mean_field_temperature_K": null, "curie_weiss_temperature_K": -31, "model_keeps_the_order": null, "magnon_bandwidth_meV": null, "mean_spins_with_what_they_induce_μB": {"Fe2": 5.0, "Fe1": 4.0}, "chief_couplings": [{"pair": "Fe2–Fe1", "distance_Å": 7.4, "neighbours": 1, "spins": "opposed", "J_meV": -0.96}, {"pair": "Fe2–Fe1", "distance_Å": 8.55, "neighbours": 1, "spins": "opposed", "J_meV": -2.5}, {"pair": "Fe2–Fe1", "distance_Å": 9.12, "neighbours": 1, "spins": "parallel", "J_meV": -0.79}, {"pair": "Fe2–Fe2", "distance_Å": 8.34, "neighbours": 2, "spins": "opposed", "J_meV": -1.57}, {"pair": "Fe2–Fe2", "distance_Å": 8.34, "neighbours": 2, "spins": "parallel", "J_meV": -0.85}, {"pair": "Fe2–Fe2", "distance_Å": 9.14, "neighbours": 2, "spins": "opposed", "J_meV": -0.68}]}, "structure": {"cell": {"a": 8.339, "b": 8.35, "c": 8.698, "alpha": 76.58, "beta": 70.47, "gamma": 66.39}, "sites": [["Tl", "1a", 0, 0, 0], ["Tl", "1a", 0.1223, 0.5744, 0.5294], ["Tl", "1a", 0.6112, 0.4122, 0.4404], ["Fe", "1a", 0.1972, 0.3099, 0.1568], ["Fe", "1a", 0.5785, 0.701, 0.8189], ["I", "1a", 0.0131, 0.0993, 0.3473], ["I", "1a", 0.2819, 0.2798, 0.8399], ["I", "1a", 0.3556, 0.8181, 0.6409], ["I", "1a", 0.4101, 0.7181, 0.1205], ["I", "1a", 0.5065, 0.1744, 0.2414], ["I", "1a", 0.7838, 0.8821, 0.7513], ["I", "1a", 0.7893, 0.3868, 0.7543], ["I", "1a", 0.9235, 0.6193, 0.2249]], "relaxed_in": "r²SCAN+U+rVV10 (U = 2.5 eV on Fe)", "starting_structure": "a calculated one from the Alexandria database"}, "ground_state": {"method": "r²SCAN+U+rVV10", "program": "dft", "energy_above_hull_meV_per_atom": 66, "magnetic_order": "antiferromagnetic"}, "notes_on_the_results": {"notes": ["They are fitted to E = −Σ J e·e over pairs of unit vectors, so a positive J favours parallel spins. There are 15 couplings, out to 9.1 Å, which take in those of longer bonds. Of the couplings, 9 are too small to tell from none, and taken as none. The fit misses the energies by 0.38 meV per spin, where those energies span 6.3 meV per spin. So large a misfit could hide weak couplings that matter, so the results are rough.", "All of one atom's couplings add up to: Fe2 +5.50, Fe1 +2.67 meV. In such a sum each counts as positive where it favours this order. In the model, parallel spins lie 5.7 meV per spin above this order, with the structure held.", "Cooled in UppASD, the model ends in a spiral or canted state, 0.30 meV per spin below this order. That gain is 12.8% of the cooled state's energy. In that state the Fe2–Fe2 pairs at 8.34 Å that are parallel in this order have a mean cosine of 0.00, and the Fe2–Fe1 pairs at 9.12 Å that are parallel in this order have a mean cosine of −0.61. The gain is under twice what the fit misses its own energies by, so it doesn't show which state is really lower.", "In a classical Monte Carlo (UppASD) the cooled state orders at 5.2 K, against 20 K in mean field. Since that state isn't the collinear order that was calculated, neither of its temperatures is given as a value. In one direction its order has next to no stiffness, since its layers or chains are hardly coupled or since couplings cancel, and a lone layer or chain of such spins never quite orders. So the Monte Carlo's figure is only an estimate: the temperature at which the order spreads across the finite sample that was simulated, or across one of its layers. Whether and where the real crystal orders would depend on its anisotropy and on quantum fluctuations, which are left out.", "With the same couplings, quantum spins that all had one S would have mean-field and Curie–Weiss temperatures (S + 1)/S times as large as these classical ones. But the model's moments differ in size, and if the real spins do too, no such factor holds.", "The remaining notes are on the crystal's structure and ground state.", "The crystal's relaxation began in space group C2/m with 13 atoms in the primitive cell, and didn't keep that symmetry."]}, "run_times": {"this_property": ["r²SCAN+U+rVV10 single point, 22 runs (spin-polarised): from 27 s (26 atoms, 12 k-points) to 4.1 min (52 atoms, 8 k-points) on 16 vCPUs, summing to 35 min.", "UppASD, classical Heisenberg Monte Carlo temperature scan with the model's ground state (4 spins and 12 couplings per cell, supercells of some thousands of spins): 31 s on 16 vCPUs (Intel Xeon).", "Together these used 9.6 vCPU-hours."]}}